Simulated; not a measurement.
{"material": "amorphous Ge₄₉Sb₁₂Se₃₉", "nominal_atomic_percent": {"Ge": 49.0, "Sb": 12.0, "Se": 39.0}, "how_its_cells_were_made": "A learned potential (a NEP) cooled 6 melts of about 100 atoms (starting temperature 1200 K) at 0.7 K/ps, under 0.3 GPa, and another, PET-MAD, annealed them. VASP, in r²SCAN+rVV10 without spin, then relaxed each glass's atoms and volume at 0 K. The melts were cooled under a load, which was chosen to bring six trial glasses near their measured densities. So fast a quench leaves more disorder than a real glass has, and the composition may really crystallise or unmix.", "cells": 6, "density": {"method": "The volume that VASP's r²SCAN+rVV10 gave after the learned potential's quench.", "known_error": "It was about 4% under the measured density in 32 chalcogenide glasses and films.", "g_per_cm3": 5.05}, "thermal_conductivity": {"method": "Calculated by the harmonic theory of Allen and Feldman, in r²SCAN+rVV10 without spin, by our plane-wave PAW DFT code. That relaxed each cell's atoms again at its volume, to 0.003 eV/Å, and found its force constants by perturbation theory, at 300 eV and Γ. They were interpolated to 4×4×4 wavevectors. The long-ranged forces of the Born charges are left out in every cell, and the levels there are smeared by 0.05 eV. A mode's diffusivity sums its couplings to the others by the heat flux, and we gave that sum's delta function a Gaussian's standard deviation of 0.41 to 0.43 meV, which is four spacings of the lower half of the modes. The modes have Bose–Einstein statistics, and the structure is frozen at every temperature. Anharmonicity, the long free paths of sound waves, any electrons' heat and a film's interfaces are left out.", "known_error": "It usually reads low, and it failed its check on changes. For about 35 chalcogenide glasses and films at room temperature, it gave a median of about 0.75 of the measured value, and 0.6 to 1.15 for eight in ten. Most bulk selenides read about 0.7, as did Ge₂Sb₂Te₅, the best-measured film, while one laboratory's films and two Te-rich glasses mostly read high. It followed the changes among bulk Ge–Ga–Se glasses, but among like tellurides it did worse than assuming none. Other temperatures are unchecked, and many such glasses soften or crystallise below 600 K.", "numerical_tests": "In tests on about ten chalcogenide cells, another k-point moved the value at 300 K by up to 4%, and the recommended 500 eV by about 1% at most. Leaving out the Born charges' forces lowered it by 2 to 6%. VASP's force constants, with our own sum, gave 7% more in one cell. Twice the atoms moved GeSe₂'s by −1 ± 3%.", "cautions": ["Some of these results are doubtful; see the notes after them."], "at_300_k_w_per_m_k": 0.204, "its_standard_error_over_the_cells": 0.004, "by_cell_at_300_k_w_per_m_k": {"1": 0.205, "2": 0.215, "3": 0.208, "4": 0.197, "5": 0.206, "6": 0.19}, "thermal_diffusivity_at_300_k_mm2_per_s": 0.138, "by_temperature_w_per_m_k": {"100 K": 0.181, "150 K": 0.194, "200 K": 0.2, "250 K": 0.202, "300 K": 0.204, "400 K": 0.205, "500 K": 0.206, "600 K": 0.206}, "notes_on_the_results": {"cautions": ["In cell 2, some interpolated modes away from Γ are imaginary, and are left out.", "Cell 1: Its response to a field was very uneven, or off by over 10% by the program's estimate, so it was run again without the field.", "Cell 4: Its response to a field was very uneven, or off by over 10% by the program's estimate, so it was run again without the field."]}}, "minimum_thermal_conductivity": {"method": "Cahill and Pohl's formula, for comparison, with the speeds of sound from Voigt's averages of VASP's r²SCAN+rVV10 elastic constants. For those a learned potential proposed how the ions follow a strain.", "known_error": "It reads high. For about 35 chalcogenides, the value at 300 K was a median 1.3 times the measured one, and 1.1 to 2.1 for eight in ten. Such cells' Young's moduli average about 14% under the measured ones, so the speeds are probably a little low.", "longitudinal_and_transverse_speeds_km_per_s": [3.04, 1.68], "at_300_k_w_per_m_k": 0.39, "at_high_temperature_w_per_m_k": 0.4}, "thermodynamics": {"method": "Our harmonic sums over the same r²SCAN+rVV10 modes of our DFT code, at constant volume.", "known_error": "They weren't checked against measurements. They leave out anharmonicity, expansion, the glass transition and the configurational entropy.", "heat_capacity_j_per_g_k": {"100 K": 0.215, "150 K": 0.257, "200 K": 0.277, "250 K": 0.287, "300 K": 0.293, "400 K": 0.299, "500 K": 0.302, "600 K": 0.304}, "vibrational_entropy_at_300_k_j_per_k_and_mole_of_atoms": 40.0, "zero_point_energy_mev_per_atom": 26.4}, "vibrations": {"method": "Our sums over the same harmonic r²SCAN+rVV10 modes and Allen–Feldman diffusivities of our DFT code, with the cells pooled. A participation ratio is 1 where all atoms share a mode's energy equally.", "known_error": "They weren't checked against measurements. In four cells of various glasses, VASP's wavenumbers agreed within about 5 cm⁻¹ (root mean square). So small a cell describes the lowest band poorly, and overstates a localised mode's participation ratio.", "columns": ["per cent of the modes", "their mean diffusivity in mm²/s", "per cent of the conductivity at 300 K", "their mean participation ratio at Γ"], "by_wavenumber_per_cm": {"0 to 20": [1.0, 0.882, 6.8, 0.29], "20 to 40": [5.9, 0.381, 17.0, 0.43], "40 to 60": [10.3, 0.269, 21.0, 0.47], "60 to 80": [12.2, 0.216, 19.9, 0.5], "80 to 100": [11.2, 0.161, 13.6, 0.48], "100 to 120": [7.5, 0.111, 6.2, 0.38], "120 to 140": [5.0, 0.084, 3.1, 0.3], "140 to 160": [5.2, 0.066, 2.5, 0.25], "160 to 180": [5.8, 0.054, 2.3, 0.25], "180 to 200": [6.6, 0.044, 2.0, 0.21], "200 to 220": [6.8, 0.037, 1.8, 0.19], "220 to 240": [7.2, 0.031, 1.6, 0.19], "240 to 260": [7.0, 0.028, 1.3, 0.16], "260 to 280": [5.0, 0.019, 0.6, 0.12], "280 to 300": [2.9, 0.009, 0.2, 0.08], "300 to 320": [0.3, 0.001, 0.0, 0.03]}}, "run_times": ["r²SCAN+rVV10 relaxation, perturbation theory with a field and Allen–Feldman sums in our DFT code, 2 runs (100 atoms): 1,077 to 1,145 s each on 16 vCPUs (AMD EPYC).", "r²SCAN+rVV10 relaxation, perturbation theory and Allen–Feldman sums in our DFT code, 6 runs (100 atoms): 743 to 1,002 s each on 16 vCPUs (AMD EPYC)."]}